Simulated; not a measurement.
{"formula": "HfNi4As2", "space_group": "P4_2/mnm", "property": "electron–phonon coupling and superconductivity", "method": {"name": "Harmonic phonons and their coupling to the electrons by linear response in r²SCAN, without spin–orbit coupling, and then the isotropic Eliashberg equations, with an assumed μ* of 0.13, the conventional value (arXiv:cond-mat/9604124), which we take at the phonons' root mean square energy", "program": "dft", "known_error": "In our tests on 39 superconductors it gave 0.3 to 5.5 times the measured transition temperature, and typically 1.3 times, on 20 its λ was typically 1.5 times the value inferred from experiment, and a few metals that hardly superconduct, or don't, got transitions of up to 12 K."}, "notes": ["The mesh of phonons stands for a supercell 12 Å wide. The electrons' smearing of 0.4 eV, with which the phonons were calculated, can hide a weak charge-density wave. For the sums over the Fermi surface, the phonons and their coupling were interpolated onto a much denser mesh.", "Spin fluctuations are left out, and if they are strong here they would lower the transition, or remove it.", "In our test, V and two compounds of Ni got three to five times their measured transitions, and other crystals that are rich in V, Cr or Ni may too.", "Our own script gets the gap at 0 K, which is Δ and not 2Δ, from the isotropic transition by Mitrović's fit, the coherence length from that gap, and the penetration depth from λ and the plasma energy, as means over directions for a crystal without defects."], "caution": "Some of these results are doubtful; see the notes after them.", "structure": {"cell": {"a": 7.003, "c": 3.716}, "sites": [["Hf", "2a", 0, 0, 0], ["Ni", "8i", 0.1564, 0.5899, 0], ["As", "4f", 0.2833, 0.2833, 0]], "relaxed_in": "r²SCAN", "starting_structure": "a calculated one from the Materials Project"}, "values": {"electron_phonon_coupling_lambda": 0.45, "lambda_by_the_element_that_moves": {"Hf": 0.1, "Ni": 0.24, "As": 0.11}, "three_lowest_branches_share_of_lambda_percent": 15, "most_strongly_coupled_share_of_the_zone_that_gives_half_of_lambda_percent": 46, "superconducting_temperature_K": 0.6, "superconducting_temperature_at_other_mu_star_K": {"0.10": 1.2, "0.16": 0.25}, "superconducting_temperature_anisotropic_K": 0.75, "superconducting_temperature_by_mcmillans_formula_K": 0.69, "superconducting_temperature_by_allen_and_dynes_formula_K": 0.71, "superconducting_gap_meV": 0.092, "london_penetration_depth_nm": 70, "coherence_length_nm": 410, "sommerfeld_coefficient_with_phonon_enhancement_mJ_per_K2_per_mol_of_formula_units": 21, "states_of_both_spins_at_fermi_level_per_eV_per_atom": 0.88, "plasma_energy_eV": 3.4, "root_mean_square_fermi_speed_1e6_m_per_s": 0.26, "coupling_weighted_logarithmic_mean_phonon_energy_meV": 15, "coupling_weighted_root_mean_square_phonon_energy_meV": 18, "lambda_times_mean_square_phonon_energy_meV2": 150, "phonon_energy_below_which_half_of_lambda_lies_meV": 15, "highest_phonon_energy_meV": 40}, "ground_state": {"method": "r²SCAN", "program": "dft", "energy_above_hull_meV_per_atom": 12, "magnetic_order": "none"}, "notes_on_the_results": {"notes": ["The anisotropic transition temperature is from equations that let the gap vary over the Fermi surface, and follow the density of states away from the Fermi level. At a quarter of that temperature, the middle 90% of the states at the Fermi level have gaps of 0.069 to 0.144 meV, a spread of 70% of their mean. With a transition under 1 K, that spread is unsure, and isn't among the values.", "With an eighth of the points on the mesh for the Fermi surface, λ comes out within 1%, and the transition within 0.1 K. The full mesh's density of states is within 3% of the converged one. The phonons' own mesh wasn't refined. At q = (0.5, 0, 0) and q = (0.5, 0, 0.5) in the reciprocal axes of the cell that is given, where a distortion would double the primitive cell, the phonons are merely interpolated, so an instability there could be missed."]}, "run_times": {"this_property": ["r²SCAN single point, 2 runs (14 atoms): 10 s (48 k-points) and 39 s (450 k-points) on 4 vCPUs (Intel Xeon).", "r²SCAN relaxation (14 atoms, 216 k-points, 3 steps): 7 s on 16 vCPUs (Intel Xeon).", "r²SCAN DFPT electron–phonon coupling with its ground state, Boltzmann resistivity and Eliashberg equations (14 atoms, 216 k-points, 8-point q-mesh, 4,096-point fine k- and q-mesh): 68 min on 60 vCPUs (Intel Xeon).", "Together these used 68 vCPU-hours."]}}